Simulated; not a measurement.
{"formula": "Ca3Tl2Pb", "space_group": "Cmmm", "property": "orbital make-up of the electronic states", "method": {"name": "r²SCAN, with Löwdin's projections of the states", "program": "our DFT code", "known_error": "In our tests on 61 crystals, our DFT code and VASP agreed within 0.05 eV on a centre and 1 point on a share nine times in ten, but another choice of orbitals often changes a share by 10 to 60% of itself, and typically moves a centre by 0.1 eV, or by 0.3 for an early metal's d and 0.7 for a metal's p."}, "notes": ["Our DFT code projects the states on free atoms' orbitals, made orthogonal by Löwdin's method, and our own script averages over energy, so counts and shares are approximate.", "A shell's centre is the mean energy of the middle 80% of its filled states, over all its element's atoms, and its marks are the means around their 10% and 90% points. Its count includes its share of the bonds, so a formally empty shell has one too.", "Energies are from the Fermi level, and states are counted down to −17 eV. A shell may have gaps between its marks, so its centre is a mean and needn't be a level. Weight in a distant band can pull a mark far out, and the centre too.", "Densities of states are of both spins, and are converged to about 5%, except beside narrow peaks and in dips. Those at the Fermi level are averaged over about 0.1 eV, so beside a steep edge they take in its tail.", "The rest of the states lies in shells that aren't named, such as most elements' outer s, or in no orbital, as between the atoms. Most metals' empty p shells aren't projected on, so their neighbours' counts and shares take in part of that weight.", "The empty d shell of Ca is projected on for the shares, and not for the counts.", "The d shell of Ca is wide enough to take in part of the neighbours' states, so its weight at the Fermi level can be too high.", "These states are calculated without spin–orbit coupling, which would split Pb 6p and Tl 6p."], "structure": {"cell": {"a": 5.535, "b": 16.753, "c": 3.772}, "sites": [["Ca", "2a", 0, 0, 0], ["Ca", "4i", 0, 0.3349, 0], ["Tl", "4j", 0, 0.1735, 0.5], ["Pb", "2c", 0.5, 0, 0.5]], "relaxed_in": "r²SCAN", "starting_structure": "a calculated one from the Alexandria database"}, "values": {"filled_shells": {"Tl 6s": {"electrons_per_atom": 1.7, "centre_eV": -6.65, "lower_mark_eV": -7.8, "upper_mark_eV": -3.6}, "Tl 6p": {"electrons_per_atom": 2.6, "centre_eV": -1.56, "lower_mark_eV": -4.7, "upper_mark_eV": -0.4}, "Pb 6s": {"electrons_per_atom": 1.8, "centre_eV": -8.58, "lower_mark_eV": -9.3, "upper_mark_eV": -5.5}, "Pb 6p": {"electrons_per_atom": 3.5, "centre_eV": -1.76, "lower_mark_eV": -3.5, "upper_mark_eV": -0.4}}, "states_at_the_fermi_level_per_eV_per_atom": 0.43, "mean_states_per_eV_per_atom_in_ranges_from_the_fermi_level": {"−1.5 to 0 eV": 0.53, "−0.3 to 0 eV": 0.48, "0 to 0.3 eV": 0.36, "0 to 1.5 eV": 0.49}, "shares_at_the_fermi_level_percent": {"Tl 6p": 36, "Ca 3d": 30, "Pb 6p": 23, "Tl 6s": 4, "Pb 6s": 2, "the rest": 5}, "states_at_the_fermi_level_per_eV_per_atom_of_its_element": {"Ca 3d": 0.26, "Tl 6s": 0.051, "Tl 6p": 0.46, "Pb 6s": 0.039, "Pb 6p": 0.6}}, "ground_state": {"method": "r²SCAN", "program": "our DFT code", "energy_above_hull_meV_per_atom": 4, "magnetic_order": "none"}, "notes_on_the_results": {"notes": ["Within 1.5 eV of the Fermi level the density of states, per eV and atom and averaged over about 0.1 eV, is highest (0.78) at the upper end of that range. Within 1.5 eV of the Fermi level it is lowest (0.35) at +0.20 eV."]}, "run_times": {"this_property": ["Our DFT code, r²SCAN single point with density of states, 2 runs (6 atoms, 490 k-points, 2,873-point k-mesh for the density of states): 29 to 43 s each on 16 vCPUs (Intel Xeon).", "Of these, the runs added for the analysis of the shells (methods run: r²SCAN) used 11 vCPU-minutes.", "Of these, the runs added for the analysis of the Fermi level (methods run: r²SCAN) used 7.7 vCPU-minutes.", "A calculation may also rest on runs that weren't added for it."]}}